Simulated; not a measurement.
{"formula": "TbSF", "space_group": "P4/nmm", "property": "point defect", "of": {"defect": "interstitial F"}, "method": {"name": "HSE06 supercell at one k-point, with the atoms held where r²SCAN left them after a search in PBEsol, and corrected for its size", "program": "VASP 6.6.1, with our DFT code for the band gap and the permittivities, our DFT code for the step to the valence-band top, and pydefect 0.10.1 for the correction", "known_error": "This sort of defect wasn't checked systematically, but donors' levels deeper than 0.1 eV were 0.3 eV from measured ones on average, and anion vacancies' 0.5 eV. Any check of this hybrid's levels against measurement, here or in the notes, used r²SCAN's step from the supercell's highest filled level to the valence-band top. None was repeated with the hybrid's own step, which is used here. That step is calculated in our DFT code, and is taken to be the same in VASP."}, "notes": ["Charges from +1 to −1 were calculated, in a supercell of 48 atoms whose images lie 10.2 Å apart. There, at one mean-value k-point, away from Γ, VASP relaxed nine defect structures with PBEsol, and then, with r²SCAN, the best at each charge that the defect held. A relaxation stops, often at its first step in the second functional, once it is predicted to gain under 4 meV more in the first or 8 meV in the second, and that gain is counted. One that runs out of steps may have up to 50 meV left. The size correction (after Kumagai and Oba) uses a static permittivity of 13.9 to 15.7 by axis.", "A real Tb ion may take a hole itself, and turn tetravalent, so a state or level that has holes on other atoms may not be real.", "Only its likeliest places were calculated, so a lower one may have been missed. Only the nearest neighbours are listed, so longer bonds may be left out.", "The remaining notes are on the crystal's structure and ground state.", "Tb is calculated as trivalent, with its 4f electrons held in the core, so their moment and levels are left out. Its PAW file is pslibrary's, regenerated with an added f projector that was set by agreement with VASP.", "Tb's filled 4f level can really lie above the anions' bands, and narrow the gap greatly.", "The gap in r²SCAN is typically 20 to 30% too narrow, by our tests."], "values": {"host_band_gap_eV": 2.17, "stable_charges": [1, -1], "transition_levels": [{"charges": "+1/-1", "above_valence_band_eV": 1.52, "below_conduction_band_eV": 0.66}]}, "structure": {"origin_choice": 2, "cell": {"a": 3.791, "c": 6.813}, "sites": [["Tb", "2c", 0.25, 0.25, 0.2265], ["S", "2c", 0.25, 0.25, 0.6459], ["F", "2a", 0.75, 0.25, 0]], "relaxed_in": "r²SCAN", "starting_structure": "a measured one from the Crystallography Open Database"}, "ground_state": {"method": "r²SCAN", "program": "our DFT code", "energy_above_hull_meV_per_atom": 0, "magnetic_order_without_4f_moments": "none"}, "notes_on_the_results": {"notes": ["VASP then ran HSE06 on two of the defect's structures and on the perfect cell, with the atoms held. Those are the states that were stable in r²SCAN or might become so, and the hybrid hasn't tested any other charge. The valence-band top is the perfect cell's highest level, moved by HSE06's own step from its k-point to the true top, and the gap of 2.2 eV is HSE06's by our DFT code. The 4f electrons of Tb are held in the core, so any band edge, level or trapping that they would bring is left out. The step from the perfect cell's highest filled level to the valence-band top is 0.28 eV, by two HSE06 runs in our DFT code on r²SCAN's structures: the perfect supercell at its one k-point, and the crystal's own cell on a k-mesh. Having only one k-point shifts that level, usually downwards through the exact exchange, and counting the step from it cancels that error.", "As the Fermi level rises through the gap, the defect's charge goes from +1 to −1. (+1/−1) lies 1.52 eV above the valence-band top and 0.66 eV below the conduction-band bottom. It takes more than one electron at once (negative U), and there the charge 0 lies 0.63 eV higher by a hydrogen-like estimate.", "Counting from the valence-band top, the study from r²SCAN's energies, in the same gap, has (+1/−1) at 1.46 eV. That study's figures are by VASP.", "At a charge of −1, it has 2 Tb at 2.07 to 2.37 Å and 3 F at 2.13 to 2.39 Å, and one F atom has moved 0.9 Å away from it. At a charge of +1, it has 1 S at 2.13 Å, 2 Tb at 2.14 to 2.37 Å and 2 F at 2.32 to 2.54 Å, and one S atom has moved 1.1 Å away from it."]}, "run_times": {"this_property": ["Our DFT code, r²SCAN single point (6 atoms, 100 k-points): 4 s on 4 vCPUs (AMD EPYC).", "Our DFT code, HSE06 single point (6 atoms, 108 k-points): 9 s on 16 vCPUs (AMD EPYC).", "Our DFT code, r²SCAN single point with band energies (6 atoms, 216 k-points, bands at 4 k-points): 4 s on 4 vCPUs (AMD EPYC).", "Our DFT code, r²SCAN DFPT Γ-point phonons, permittivity and Born charges with their ground state (6 atoms, 150 k-points, 600-point k-mesh for the field's response in a reduced basis, 1,568-point k-mesh for the sum of the electric susceptibility): 98 s on 4 vCPUs (AMD EPYC).", "pydefect, finite-size charge corrections, 11 runs: 2 to 3 s each on 4 vCPUs, summing to 25 s.", "Our DFT code, HSE06 single point of the perfect supercell for the step to the valence-band top (48 atoms, 1 k-point): 25 s on 16 vCPUs (Intel Xeon).", "Our DFT code, HSE06 single point with band edges for the step to the valence-band top (6 atoms, 196 k-points): 19 s on 16 vCPUs (Intel Xeon).", "Its runs, timed or not, include those on the perfect crystal, and the semilocal search for the defect's structures."]}}